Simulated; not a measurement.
{"formula": "Sr3NiZn2", "space_group": "Pnma", "property": "Bader charges", "method": {"name": "r²SCAN, with Bader's analysis of the density", "program": "our DFT code", "known_error": "In our tests on over 100 crystals, our DFT code's and VASP's mean charges of an element differed by 0.01 e in the median, and by about 0.3 e at most, in perchlorates, where our DFT code's match a calculation with all the electrons."}, "notes": ["Sites are numbered by element in the order of the structure's list, and are given only where an element's atoms differ by 0.05 e or more.", "A Bader charge is not an oxidation state: in a salt it's usually smaller, and in an alloy it also counts how the atoms share the space.", "Our own script averages the atoms' charges, and gives any maximum of the density on a bond between two like atoms of a non-metal or metalloid to those atoms.", "Electrons between the atoms, as in an electride, count as an atom's unless the density has a maximum there."], "caution": "The crystal's structure or ground state is in some doubt; see the notes after the results.", "structure": {"cell": {"a": 12.564, "b": 4.338, "c": 13.165}, "sites": [["Sr", "4c", 0.0632, 0.25, 0.1259], ["Sr", "4c", 0.2106, 0.25, 0.7952], ["Sr", "4c", 0.3883, 0.25, 0.0528], ["Ni", "4c", 0.1246, 0.25, 0.3657], ["Zn", "4c", 0.2854, 0.25, 0.4767], ["Zn", "4c", 0.4579, 0.25, 0.8186]], "relaxed_in": "r²SCAN", "starting_structure": "a calculated one from the Alexandria database"}, "values": {"mean_charges_e": {"Sr": 1.2, "Ni": -1.14, "Zn": -1.23}, "charges_of_unlike_sites_e": {"Zn1": -1.42, "Zn2": -1.03}, "mean_basin_volumes_Å3": {"Sr": 24.7, "Ni": 27.3, "Zn": 39.0}}, "ground_state": {"method": "r²SCAN", "program": "our DFT code", "energy_above_hull_meV_per_atom": 26, "magnetic_order": "ferromagnetic", "kind_of_order_is_decided_in_this_method": false}, "notes_on_the_results": {"notes": ["The remaining notes are on the crystal's structure and ground state.", "The magnetic order is undecided, since the lowest states are too close to rank with confidence. DFT often gives a metal weak moments that the real one lacks, so this one's may not be real."]}, "run_times": {"this_property": ["Our DFT code, r²SCAN single point with Bader charges (24 atoms, 126 k-points, spin-polarised): 4.6 min on 16 vCPUs (Intel Xeon)."]}}